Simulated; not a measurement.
{"formula": "Mg2ZnSeS2", "space_group": "Cmc2_1", "property": "point defect", "of": {"defect": "F on S's site"}, "method": {"name": "HSE06 supercell at one k-point, with the atoms held where r²SCAN left them after a search in PBEsol, and corrected for its size", "program": "VASP 6.6.1, with our DFT code for the band gap and the permittivities, and pydefect 0.10.1 for the correction", "known_error": "Twenty donors' levels were 0.13 eV from measured ones on average, but the eight deeper than 0.1 eV were 0.3 off and the worst 1.2."}, "notes": ["Charges from +1 to −1 were calculated, in a supercell of 48 atoms whose images lie 9.6 Å apart. There, at one mean-value k-point, away from Γ, VASP relaxed eleven defect structures with PBEsol, and then, with r²SCAN, the best at each charge that the defect held. A relaxation stops, often at its first step in the second functional, once it is predicted to gain under 4 meV more in the first or 8 meV in the second, and that gain is counted. One that runs out of steps may have up to 50 meV left. The size correction (after Kumagai and Oba) uses a static permittivity of 7.0 to 7.6 by axis.", "Only the nearest neighbours are listed, so longer bonds may be left out.", "The remaining notes are on the crystal's structure and ground state.", "The gap in r²SCAN is typically 20 to 30% too narrow, by our tests."], "caution": "Some of these results are doubtful; see the notes after them.", "values": {"host_band_gap_eV": 3.81, "stable_charges": [1, -1], "further_charges_may_be_stable": true, "transition_levels": [{"charges": "+1/-1", "above_valence_band_eV": 2.97, "below_conduction_band_eV": 0.84}]}, "structure": {"cell": {"a": 11.991, "b": 6.971, "c": 6.532}, "sites": [["Mg", "8b", 0.1706, 0.1625, 0], ["Zn", "4a", 0, 0.3251, 0.4845], ["Se", "4a", 0, 0.3421, 0.8607], ["S", "8b", 0.163, 0.1692, 0.3759]], "relaxed_in": "r²SCAN", "starting_structure": "a calculated one from the Alexandria database"}, "ground_state": {"method": "r²SCAN", "program": "our DFT code", "energy_above_hull_meV_per_atom": 36, "magnetic_order": "none"}, "notes_on_the_results": {"notes": ["VASP then ran HSE06 on three of the defect's structures and on the perfect cell, with the atoms held. Those are the states that were stable in r²SCAN or might become so, and the hybrid hasn't tested any other charge. The valence-band top is the perfect cell's highest level, moved by r²SCAN's step from its k-point to the true top, and the gap of 3.8 eV is HSE06's by our DFT code.", "As the Fermi level rises through the gap, the defect's charge goes from +1 to −1. (+1/−1) lies 2.97 eV above the valence-band top and 0.84 eV below the conduction-band bottom. It takes more than one electron at once, but there the charge 0 lies 0.07 eV higher, so near that a negative U isn't shown.", "Counting from the valence-band top, the study from r²SCAN's energies, in the same gap, has (+1/−1) at 2.92 eV.", "At a charge of +1, it has 3 Mg at 2.10 to 2.14 Å, where S had 1 Zn at 2.35 Å and 3 Mg at 2.45 Å (of which 1 Zn is now 3.67 Å away), and lies 0.6 Å off the site. At a charge of −1, it has 3 Mg at 2.01 to 2.09 Å, where S had 1 Zn at 2.35 Å and 3 Mg at 2.45 Å (of which 1 Zn is now 3.12 Å away), and lies 1.4 Å off the site.", "HSE06 often makes so wide a gap too narrow, by a few tenths of an eV or, in the widest, by over 2 eV, so levels may lie further from one edge or both than is given, and one just inside the true gap may be missed."]}, "run_times": {"this_property": ["Our DFT code, r²SCAN single point (12 atoms, 36 k-points): 14 s on 4 vCPUs (Intel Xeon Platinum 8259CL).", "Our DFT code, HSE06 single point (12 atoms, 3×3×3 k-mesh): 29 s on 16 vCPUs (AMD EPYC).", "Our DFT code, r²SCAN single point with band energies (12 atoms, 105 k-points, bands at 4 k-points): 11 s on 4 vCPUs (Intel Xeon 6975P-C).", "Our DFT code, r²SCAN DFPT Γ-point phonons, permittivity and Born charges with their ground state (12 atoms, 36 k-points, further k-points of its own for the field's response): 39 s on 16 vCPUs (AMD EPYC).", "pydefect, finite-size charge corrections, 12 runs: 2 to 3 s each on 4 vCPUs, summing to 28 s.", "Its runs, timed or not, include those on the perfect crystal, and the semilocal search for the defect's structures."]}}